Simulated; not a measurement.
{"formula": "HfV2O6", "space_group": "Cm", "property": "electric field gradients and quadrupole couplings", "method": {"name": "r²SCAN+U (U = 1 eV on V)", "program": "dft", "known_error": "In our tests on 74 crystals, none a known magnet or with a U, 83 quadrupole couplings lay typically 10% from the measured ones, but small ones can be far off, and in four salts with nearly degenerate d orbitals Fe's Mössbauer splittings were mostly 1.6 to 3 times too large."}, "notes": ["The gradients are for atoms at rest. Vzz is the tensor's principal value of largest size. A coupling is the size of eQVzz/h, for the isotope's tabulated quadrupole moment Q (Stone, IAEA, INDC(NDS)-0833, 2021). A site's number counts its element's sites in the structure's order.", "Spin–orbit coupling is left out, which can move the gradients at and beside Hf. In our tests it moved some heavy elements' by next to nothing, and Bi's in Bi₂Se₃ by over half.", "The gradients are those of the magnetic state, whose order, uneven filling of the orbitals or slight distortion can give a site a gradient or an asymmetry that the structure's symmetry forbids. Where it makes a site's atoms differ, the largest is given. An NQR line leaves out the hyperfine field of that order, which would split it.", "The remaining notes are on the crystal's structure and ground state.", "r²SCAN+U can choose the wrong magnetic order, or give one to a crystal that really has none.", "A U can give moments to a compound with one d electron that really has none, as it does the metal SrVO₃, and VO₂, whose ions really pair."], "caution": "The crystal's structure or ground state is in some doubt; see the notes after the results.", "structure": {"cell": {"a": 9.669, "b": 3.629, "c": 6.523, "beta": 118.2}, "sites": [["Hf", "2a", 0, 0, 0], ["V", "2a", 0.163, 0, 0.608], ["V", "2a", 0.7994, 0, 0.3558], ["O", "2a", 0.0107, 0, 0.6846], ["O", "2a", 0.2335, 0, 0.3482], ["O", "2a", 0.3464, 0, 0.8814], ["O", "2a", 0.6282, 0, 0.0634], ["O", "2a", 0.7077, 0, 0.5732], ["O", "2a", 0.9496, 0, 0.2752]], "relaxed_in": "r²SCAN+U (U = 1 eV on V)", "starting_structure": "a calculated one from the Alexandria database"}, "values": {"sites": {"Hf": {"Vzz_1e21_V_per_m2": 30.2, "asymmetry": 0.26, "isotope": "177Hf", "quadrupole_coupling_size_MHz": 2460, "highest_NQR_line_MHz": 523}, "V1": {"Vzz_1e21_V_per_m2": 8.62, "asymmetry": 0.36, "Vzz_axis": "towards a neighbouring O", "isotope": "51V", "quadrupole_coupling_size_MHz": 10.8, "highest_NQR_line_MHz": 2.29}, "V2": {"Vzz_1e21_V_per_m2": 6.14, "asymmetry": 0.03, "Vzz_axis": "along a", "isotope": "51V", "quadrupole_coupling_size_MHz": 7.72, "highest_NQR_line_MHz": 1.65}, "O1": {"Vzz_1e21_V_per_m2": 1.6, "asymmetry": 0.54, "isotope": "17O", "quadrupole_coupling_size_MHz": 0.988, "highest_NQR_line_MHz": 0.282}, "O2": {"Vzz_1e21_V_per_m2": 2.95, "asymmetry": 0.54, "isotope": "17O", "quadrupole_coupling_size_MHz": 1.83, "highest_NQR_line_MHz": 0.521}, "O3": {"Vzz_1e21_V_per_m2": -1.97, "asymmetry": 0.66, "isotope": "17O", "quadrupole_coupling_size_MHz": 1.22, "highest_NQR_line_MHz": 0.341}, "O4": {"Vzz_1e21_V_per_m2": -1.83, "asymmetry": 0.42, "isotope": "17O", "quadrupole_coupling_size_MHz": 1.14, "highest_NQR_line_MHz": 0.33}, "O5": {"Vzz_1e21_V_per_m2": -5.29, "asymmetry": 0.41, "isotope": "17O", "quadrupole_coupling_size_MHz": 3.28, "highest_NQR_line_MHz": 0.953}, "O6": {"Vzz_1e21_V_per_m2": 1.38, "asymmetry": 0.62, "isotope": "17O", "quadrupole_coupling_size_MHz": 0.856, "highest_NQR_line_MHz": 0.241}}}, "ground_state": {"method": "r²SCAN+U", "program": "dft", "energy_above_hull_meV_per_atom": 70, "magnetic_order": "antiferromagnetic"}, "notes_on_the_results": {"notes": ["By Löwdin's projections, V1's d orbitals hold 3.17 electrons, and dxy + dx²−y² − (dxz + dyz)/2 − dz² is +0.59, with z along the axis of Vzz; V2's d orbitals hold 3.16 electrons, and dxy + dx²−y² − (dxz + dyz)/2 − dz² is +0.53, with z along the axis of Vzz. These counts move charge from anions to cations, so they compare only between sites with like neighbours, and to about 0.03 electron. A positive imbalance makes Vzz more positive, but uneven p orbitals, which aren't counted, often outweigh it.", "The remaining notes are on the crystal's structure and ground state.", "Another structure of this formula, one from Alexandria in space group C2/m, lies 13 meV per atom below the crystal.", "The electrons with a U may settle in several states, and this is the lowest that a search found in this cell."]}, "run_times": {"this_property": ["r²SCAN+U single point with electric field gradients (18 atoms, 200 k-points, spin-polarised): 59 s on 16 vCPUs (AMD EPYC).", "r²SCAN+U single point (18 atoms, 200 k-points, spin-polarised): 70 s on 16 vCPUs (AMD EPYC).", "Together these used 34 vCPU-minutes."]}}